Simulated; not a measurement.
{"formula": "Mg2NbB6", "space_group": "P6/mmm", "property": "electric field gradients and quadrupole couplings", "method": {"name": "r²SCAN", "program": "dft", "known_error": "In our tests on 74 crystals, 83 quadrupole couplings of various elements lay typically 10% from the measured ones, and within 25% four times in five, though small ones can be far off."}, "notes": ["The gradients are for atoms at rest. Vzz is the tensor's principal value of largest size. A coupling is the size of eQVzz/h, for the isotope's tabulated quadrupole moment Q (Stone, IAEA, INDC(NDS)-0833, 2021)."], "caution": "Some of these results are doubtful; see the notes after them.", "values": {"sites": {"Mg": {"Vzz_1e21_V_per_m2": 0.14, "asymmetry": 0.0, "isotope": "25Mg", "quadrupole_coupling_size_MHz": 0.669, "highest_NQR_line_MHz": 0.201}, "Nb": {"Vzz_1e21_V_per_m2": 5.25, "asymmetry": 0.0, "isotope": "93Nb", "quadrupole_coupling_size_MHz": 40.6, "highest_NQR_line_MHz": 6.76}, "B": {"Vzz_1e21_V_per_m2": 1.03, "asymmetry": 0.16, "Vzz_axis": "along c", "isotope": "11B", "quadrupole_coupling_size_MHz": 1.01, "highest_NQR_line_MHz": 0.506}}}, "structure": {"cell": {"a": 5.339, "c": 3.39}, "sites": [["Mg", "2c", "1/3", "2/3", 0], ["Nb", "1a", 0, 0, 0], ["B", "6k", 0.3309, 0, 0.5]], "relaxed_in": "r²SCAN", "starting_structure": "a guess, made by putting other elements into another crystal's structure, and relaxing or resizing it with learned potentials"}, "ground_state": {"method": "r²SCAN", "program": "dft", "energy_above_hull_meV_per_atom": 0, "magnetic_order": "none"}, "notes_on_the_results": {"notes": ["By Löwdin's projections, B's p orbital along the axis of Vzz holds 0.94 electrons, and the two across it 0.94 each on average. These counts move charge from anions to cations, so they compare only between sites with like neighbours, and to about 0.03 electron. In our tests an imbalance of under 0.2 electron followed the gradient poorly.", "At Mg and Nb, a coarser mesh of k-points may change the gradient by up to a quarter, or by 0.04 × 10²¹ V/m² where it is small."]}, "run_times": {"this_property": ["r²SCAN single point with electric field gradients (9 atoms, 5,400 k-points): 6 s on 16 vCPUs (AMD EPYC).", "r²SCAN single point with electric field gradients (9 atoms, 2,736 k-points): 12 s on 4 vCPUs (AMD EPYC).", "r²SCAN single point (9 atoms, 1,215 k-points): 9 s on 4 vCPUs (AMD EPYC).", "Together these used 3.0 vCPU-minutes."]}}